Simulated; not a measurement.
{"formula": "YCl4", "space_group": "C2/m", "property": "band gap", "method": {"name": "HSE06, without phonons or spin–orbit coupling, but for the values that name the coupling", "program": "dft"}, "notes": ["HSE06's band edges were sought on its k-mesh, at points where the ground state's bands lie at or near their edges, and where its own levels pointed to a narrower gap. So a place that symmetry doesn't fix is usually taken from those bands, and is only rough.", "Coordinates of k are in the reciprocal axes of the conventional cell."], "structure": {"cell": {"a": 6.966, "b": 11.914, "c": 8.256, "beta": 98.83}, "sites": [["Y", "4g", 0, 0.1686, 0], ["Cl", "4i", 0.0864, 0, 0.8145], ["Cl", "4i", 0.3739, 0, 0.5434], ["Cl", "8j", 0.1551, 0.3137, 0.8171]], "relaxed_in": "r²SCAN+rVV10", "starting_structure": "a calculated one from the Open Quantum Materials Database"}, "values": {"band_gap_eV": 4.51, "gap_type": "indirect", "valence_top_at": "zone-boundary point k = (0, 0, 0.5)", "conduction_bottom_at": "zone-boundary point k = (0.5, 0.5, 0)", "least_direct_gap_eV": 4.55, "least_direct_gap_at": "near k = (0.49, 0.03, 0)", "band_gap_with_spin_orbit_eV": 4.49}, "ground_state": {"method": "r²SCAN+rVV10", "program": "dft", "energy_above_hull_meV_per_atom": 57, "band_gap_eV": 3.26, "magnetic_order": "none"}, "notes_on_the_results": {"notes": ["The gap with spin–orbit coupling is HSE06's, less the 0.02 eV that the coupling takes from the gap in r²SCAN on this structure."], "on_the_method": {"known_error": "In our tests on ten ionic halides to which it gave 4 to 6 eV, HSE06 was 1.1 to 2.6 eV narrower than the measured band gap."}}, "run_times": {"this_property": ["HSE06 single point with band energies (10 atoms, 18 k-points, bands at 8 k-points): 13 s on 16 vCPUs (Intel Xeon).", "r²SCAN single point, 2 runs (10 atoms): 8 s (30 k-points) and 17 s (128 k-points) on 4 vCPUs (Intel Xeon).", "r²SCAN single point with band energies (10 atoms, 30 k-points, bands at 77 k-points): 6 s on 16 vCPUs (Intel Xeon).", "r²SCAN single point with band energies, 3 runs (10 atoms, 30 k-points): from 11 s (bands at 20 k-points) to 15 s (bands at 44 k-points) on 4 vCPUs (Intel Xeon), summing to 38 s.", "r²SCAN+SOC single point with band energies (10 atoms, 30 k-points, with a search for the band edges over many further k-points): 15 s on 16 vCPUs (Intel Xeon).", "Together these used 13 vCPU-minutes.", "Of these, the runs added for a study of the band edges with spin–orbit coupling (methods run: r²SCAN, r²SCAN+SOC) used 9.8 vCPU-minutes.", "A calculation may also rest on runs that weren't added for it."]}}